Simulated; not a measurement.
{"formula": "MnNi12Ge3", "space_group": "P4/mmm", "property": "plasma frequency and Fermi velocity", "method": {"name": "r²SCAN", "program": "The DFT code and BoltzTraP2 26.3.1", "known_error": "In our tests on 28 metals, its plasma frequencies missed the measured ones by 13% in the median and were mostly too high, most of all in the magnets Fe and FeSn, at 1.7 and 2.6 times the measured."}, "notes": ["BoltzTraP2 interpolated the bands from 300 irreducible k-points. The sums over the Fermi surface are at 300 K, without spin–orbit coupling. The plasma frequency is Drude's, unscreened. All electrons are taken to have one mean free path λ, which isn't calculated. Correlations that make electrons heavier are left out.", "These are the figures of the magnetic order that is given, and can change much with that order.", "The remaining notes are on the crystal's structure and ground state.", "r²SCAN can give a metal moments that are too large, or that the real one lacks, and can choose the wrong order."], "caution": "The crystal's structure or ground state is in some doubt; see the notes after the results.", "structure": {"cell": {"a": 3.541, "c": 14.15}, "sites": [["Mn", "1a", 0, 0, 0], ["Ni", "1c", 0.5, 0.5, 0], ["Ni", "1d", 0.5, 0.5, 0.5], ["Ni", "2h", 0.5, 0.5, 0.252], ["Ni", "4i", 0, 0.5, 0.1259], ["Ni", "4i", 0, 0.5, 0.3751], ["Ge", "1b", 0, 0, 0.5], ["Ge", "2g", 0, 0, 0.249]], "relaxed_in": "r²SCAN", "starting_structure": "a calculated one from the Alexandria database"}, "values": {"plasma_frequency_eV": 2.36, "rms_fermi_velocity_1e5_m_per_s": 1.96, "resistivity_times_mean_free_path_1e-16_ohm_m2": 21.5, "lowest_plasma_frequency_eV": 1.98, "highest_plasma_frequency_eV": 2.53, "resistivity_times_mean_free_path_along_best_axis_1e-16_ohm_m2": 19.2, "resistivity_times_mean_free_path_along_worst_axis_1e-16_ohm_m2": 28.0, "spin_polarisation_of_current_percent": 44}, "ground_state": {"method": "r²SCAN", "program": "dft", "energy_above_hull_meV_per_atom": 12, "magnetic_order": "ferromagnetic", "kind_of_order_is_decided_in_this_method": false}, "notes_on_the_results": {"notes": ["The plasma frequency is 2.53 eV in the ab plane and 1.98 along c, with a root mean square of 2.36.", "The resistivity times λ is 19.2 × 10⁻¹⁶ Ω m² in the ab plane and 28.0 along c, with a harmonic mean of 21.5.", "The mean plasma frequency is 2.01 eV for the majority spin and 1.25 eV for the minority spin, which add in squares. In these sums the two spins have 0.13 and 0.49 states per eV and atom, with root-mean-square velocities of 3.59 and 1.17 × 10⁵ m/s. With one relaxation time, the current's spin polarisation is 44%, in favour of the majority spin.", "The remaining notes are on the crystal's structure and ground state.", "The magnetic order is undecided, since the lowest states are too close to rank with confidence."]}, "run_times": {"this_property": ["r²SCAN single point with band energies, 8 runs (16 atoms, 1,352 k-points, spin-polarised): from 35 s to 94 s (both of those: bands at 160 k-points) on 16 vCPUs, summing to 8.6 min.", "BoltzTraP2, band interpolation and Boltzmann transport, 3 runs (16 atoms, 28 bands): from 5 s (56 irreducible k-points) to 10 s (300 irreducible k-points) on 4 vCPUs (Intel Xeon), summing to 21 s.", "Together these used 2.3 vCPU-hours."]}}